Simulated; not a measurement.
{"formula": "Ga3AsTe3", "space_group": "Cm", "property": "relaxed structure and formation energy", "method": {"name": "r²SCAN+rVV10", "program": "dft", "known_error": "On compounds with a large volume per atom in our tests, it missed measured formation enthalpies by 0.06 eV per atom and volumes by 1.7% on average. Its competing phases and elements may have used any of our builds. Put on one zero, their energies agreed within 0.13 meV per atom in nine of ten, but about one magnetic run in fifty ended in another state."}, "notes": ["A learned potential took the relaxation's first steps, and DFT finished it. No distortion of lower symmetry was looked for, except any that an order of spins or orbitals brings, so the crystal may be unstable against one.", "The values with spin–orbit coupling rest on a further run, with no atom moved. All the others leave it out.", "The hull is built from a list of measured and predicted phases of these elements, in the same method. Most of those were relaxed by a learned potential and then loosely by DFT, which in a few left the potential's cell as it was.", "A label such as Ga1 counts that element's sites, in the structure's order.", "The formation energy is relative to α-Ga, grey As and trigonal Te.", "The relaxed crystal is itself among the listed phases, one from the Materials Project."], "caution": "Some of these results are doubtful; see the notes after them.", "values": {"formation_energy_eV_per_atom": -0.377, "energy_above_hull_meV_per_atom": 22, "cohesive_energy_eV_per_atom": 3.19, "band_gap_eV": 0.0, "states_at_fermi_level_per_eV_per_atom": 0.006, "unenhanced_sommerfeld_coefficient_mJ_per_K2_per_mol_of_atoms": 0.014, "density_g_per_cm3": 5.59, "volume_Å3_per_atom": 28.31, "magnetic_order": "none", "formation_energy_with_spin_orbit_eV_per_atom": -0.372, "band_gap_with_spin_orbit_eV": 0.0, "states_at_fermi_level_with_spin_orbit_per_eV_per_atom": 0.003, "dimensions_of_bonding": 3, "is_polar": true, "nearest_neighbours_Å": {"Ga–As": 2.46, "Ga–Te": 2.54}, "neighbours": {"Ga1": "2 As at 2.49 Å and 2 Te at 2.55 and 2.71 Å [GaAs₂Te₂ tetrahedron, angles 104 to 115°]", "Ga2 and Ga3": "1 As at 2.46 to 2.49 Å and 3 Te at 2.54 to 2.66 Å [GaAsTe₃ tetrahedron, angles 101 to 118°]", "As": "4 Ga (1 at 2.46 and 3 at 2.49 Å)", "Te1": "2 Ga at 2.54 and 2.55 Å (101° apart)", "Te2 and Te3": "3 Ga at 2.63 to 2.71 Å"}, "shortest_distances_of_other_pairs_Å": {"Ga–Ga": 3.93}, "lowest_mixture_of_other_formulas": [{"formula": "Ga2Te3", "space_group": "Cc", "share_of_atoms": 0.714, "formation_energy_eV_per_atom": -0.382, "structure_is_from": "the Materials Project"}, {"formula": "GaAs", "space_group": "F-43m", "share_of_atoms": 0.286, "formation_energy_eV_per_atom": -0.441, "structure_is_from": "the Materials Project"}], "energy_above_that_mixture_meV_per_atom": 22}, "structure": {"cell": {"a": 13.666, "b": 4.096, "c": 7.171, "beta": 99.14}, "sites": [["Ga", "2a", 0, 0, 0], ["Ga", "2a", 0.2459, 0, 0.7782], ["Ga", "2a", 0.4976, 0, 0.5314], ["As", "2a", 0.4303, 0, 0.8297], ["Te", "2a", 0.1881, 0, 0.0973], ["Te", "2a", 0.6909, 0, 0.5482], ["Te", "2a", 0.9202, 0, 0.3224]], "relaxed_in": "r²SCAN+rVV10", "before_relaxation": {"source": "a calculated one from the Materials Project", "space_group": "Cm", "cell": {"a": 13.921, "b": 4.172, "c": 7.308, "beta": 98.97}, "sites": [["Ga", "2a", 0, 0, 0], ["Ga", "2a", 0.246, 0, 0.7798], ["Ga", "2a", 0.4988, 0, 0.5335], ["As", "2a", 0.4303, 0, 0.8312], ["Te", "2a", 0.1878, 0, 0.0984], ["Te", "2a", 0.6921, 0, 0.5506], ["Te", "2a", 0.923, 0, 0.325]]}}, "notes_on_the_results": {"notes": ["The states at the Fermi level are averaged over about 0.1 eV. The mesh of k-points doesn't resolve so few, so they and the Sommerfeld coefficient are only rough.", "Through its 2 As and 2 Te, Ga1 shares corners with 9 Ga (Ga–As/Te–Ga 101 to 112°). Through its 1 As and 3 Te, Ga2 shares corners with 8 Ga (Ga–Te/As–Ga 101 to 112°). Through its 1 As and 3 Te, Ga3 shares corners with 9 Ga (Ga–As/Te–Ga 101 to 112°).", "Another structure of this formula, one from the Materials Project in space group Pmn2_1, lies 5 meV per atom below the crystal. That structure has a formation energy of −0.382 eV per atom and 28.6 Å³ per atom, and is listed with 14 atoms in its primitive cell. On its own mesh of k-points, that structure's gap is 0.3 eV in r²SCAN+rVV10 (a full calculation, which looks between those k-points, may find it up to 1 eV narrower, or closed).", "No moments survive from a start with parallel spins.", "Any gap is under 0.05 eV, as the valence and conduction bands touch or nearly do. They are at most 0.03 eV apart.", "With spin–orbit coupling any gap is at most 0.04 eV.", "Its bands, in r²SCAN+rVV10, touch or overlap only slightly, and that functional can close a real gap."]}, "run_times": {"relaxation_and_ground_state": ["r²SCAN+rVV10 single point, 4 runs (7 atoms): from 12 s (48 k-points, spin-polarised) to 59 s (432 k-points) on 4 vCPUs, summing to 1.7 min.", "r²SCAN+rVV10 relaxation (7 atoms, 200 k-points, 7 steps): 39 s on 4 vCPUs (Intel Xeon 6975P-C).", "r²SCAN+rVV10 single point with band energies, 2 runs (7 atoms, 240 k-points): 26 s (bands at 16 k-points) and 62 s (bands at 282 k-points) on 4 vCPUs.", "r²SCAN+rVV10 single point with density of states (7 atoms, 96 k-points, 768-point k-mesh for the density of states): 33 s on 4 vCPUs (AMD EPYC 9R45).", "r²SCAN+rVV10+SOC single point with density of states (7 atoms, 96 k-points, 768-point k-mesh for the density of states): 79 s on 16 vCPUs (AMD EPYC).", "r²SCAN+rVV10+SOC single point with band energies (7 atoms, 96 k-points, bands at 9 k-points): 19 s on 16 vCPUs (AMD EPYC).", "Together these used 44 vCPU-minutes."]}}